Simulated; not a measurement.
{"formula": "CaSiO3", "space_group": "P2_1/c", "property": "electric field gradients and quadrupole couplings", "method": {"name": "r²SCAN", "program": "dft", "known_error": "In our tests on 74 crystals, 83 quadrupole couplings of various elements lay typically 10% from the measured ones, and within 25% four times in five, though small ones can be far off."}, "notes": ["The gradients are for atoms at rest. Vzz is the tensor's principal value of largest size. A coupling is the size of eQVzz/h, for the isotope's tabulated quadrupole moment Q (Stone, IAEA, INDC(NDS)-0833, 2021). A site's number counts its element's sites in the structure's order.", "The remaining notes are on the crystal's structure and ground state.", "The gap in r²SCAN is typically 20 to 30% too narrow, by our tests."], "structure": {"cell": {"a": 7.075, "b": 7.32, "c": 15.417, "beta": 95.51}, "sites": [["Ca", "4e", 0.0289, 0.1246, 0.2527], ["Ca", "4e", 0.2601, 0.6266, 0.5998], ["Ca", "4e", 0.2632, 0.1218, 0.602], ["Si", "4e", 0.2306, 0.1584, 0.9075], ["Si", "4e", 0.2306, 0.5924, 0.9076], ["Si", "4e", 0.4434, 0.6238, 0.3015], ["O", "4e", 0.0346, 0.6392, 0.8494], ["O", "4e", 0.0358, 0.1124, 0.8479], ["O", "4e", 0.2337, 0.1223, 0.0092], ["O", "4e", 0.2369, 0.6278, 0.0099], ["O", "4e", 0.2725, 0.1242, 0.39], ["O", "4e", 0.2997, 0.6238, 0.2144], ["O", "4e", 0.3299, 0.1253, 0.201], ["O", "4e", 0.4063, 0.6967, 0.8644], ["O", "4e", 0.4076, 0.0556, 0.8642]], "relaxed_in": "r²SCAN", "starting_structure": "a measured one from the Crystallography Open Database"}, "values": {"sites": {"Ca1": {"Vzz_1e21_V_per_m2": 1.36, "asymmetry": 0.55, "isotope": "43Ca", "quadrupole_coupling_size_MHz": 1.35, "highest_NQR_line_MHz": 0.279}, "Ca2": {"Vzz_1e21_V_per_m2": -2.41, "asymmetry": 0.45, "isotope": "43Ca", "quadrupole_coupling_size_MHz": 2.37, "highest_NQR_line_MHz": 0.498}, "Ca3": {"Vzz_1e21_V_per_m2": -2.33, "asymmetry": 0.41, "isotope": "43Ca", "quadrupole_coupling_size_MHz": 2.3, "highest_NQR_line_MHz": 0.484}, "Si1": {"Vzz_1e21_V_per_m2": -4.05, "asymmetry": 0.44}, "Si2": {"Vzz_1e21_V_per_m2": -3.66, "asymmetry": 0.43}, "Si3": {"Vzz_1e21_V_per_m2": -4.6, "asymmetry": 0.55}, "O1": {"Vzz_1e21_V_per_m2": 4.18, "asymmetry": 0.13, "Vzz_axis": "towards a neighbouring Si", "isotope": "17O", "quadrupole_coupling_size_MHz": 2.59, "highest_NQR_line_MHz": 0.774}, "O2": {"Vzz_1e21_V_per_m2": 4.18, "asymmetry": 0.16, "Vzz_axis": "towards a neighbouring Si", "isotope": "17O", "quadrupole_coupling_size_MHz": 2.59, "highest_NQR_line_MHz": 0.773}, "O3": {"Vzz_1e21_V_per_m2": 3.91, "asymmetry": 0.23, "Vzz_axis": "towards a neighbouring Si", "isotope": "17O", "quadrupole_coupling_size_MHz": 2.42, "highest_NQR_line_MHz": 0.719}, "O4": {"Vzz_1e21_V_per_m2": 4.08, "asymmetry": 0.09, "Vzz_axis": "towards a neighbouring Si", "isotope": "17O", "quadrupole_coupling_size_MHz": 2.53, "highest_NQR_line_MHz": 0.756}, "O5": {"Vzz_1e21_V_per_m2": 8.35, "asymmetry": 0.08, "Vzz_axis": "along b", "isotope": "17O", "quadrupole_coupling_size_MHz": 5.17, "highest_NQR_line_MHz": 1.55}, "O6": {"Vzz_1e21_V_per_m2": 4.68, "asymmetry": 0.05, "Vzz_axis": "towards a neighbouring Si", "isotope": "17O", "quadrupole_coupling_size_MHz": 2.9, "highest_NQR_line_MHz": 0.869}, "O7": {"Vzz_1e21_V_per_m2": 4.9, "asymmetry": 0.42, "Vzz_axis": "towards a neighbouring Si", "isotope": "17O", "quadrupole_coupling_size_MHz": 3.03, "highest_NQR_line_MHz": 0.881}, "O8": {"Vzz_1e21_V_per_m2": 8.03, "asymmetry": 0.51, "Vzz_axis": "at 21° to its shortest bond (to Si)", "isotope": "17O", "quadrupole_coupling_size_MHz": 4.97, "highest_NQR_line_MHz": 1.43}, "O9": {"Vzz_1e21_V_per_m2": 8.0, "asymmetry": 0.52, "Vzz_axis": "at 21° to its shortest bond (to Si)", "isotope": "17O", "quadrupole_coupling_size_MHz": 4.95, "highest_NQR_line_MHz": 1.42}}}, "ground_state": {"method": "r²SCAN", "program": "dft", "energy_above_hull_meV_per_atom": 0, "magnetic_order": "none"}, "notes_on_the_results": {"notes": ["By Löwdin's projections, O5's p orbital along the axis of Vzz holds 1.60 electrons, and the two across it 1.81 each on average; O8's p orbital along the axis of Vzz holds 1.60 electrons, and the two across it 1.80 each on average; O9's p orbital along the axis of Vzz holds 1.60 electrons, and the two across it 1.80 each on average. These counts move charge from anions to cations, so they compare only between sites with like neighbours, and to about 0.03 electron. In our tests such counts followed large changes of a gradient, but not always those of about 10%."]}, "run_times": {"this_property": ["r²SCAN single point with electric field gradients (60 atoms, 60 k-points): 27 s on 16 vCPUs (AMD EPYC).", "r²SCAN single point (60 atoms, 60 k-points): 35 s on 16 vCPUs (AMD EPYC).", "Together these used 17 vCPU-minutes."]}}